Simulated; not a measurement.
{"formula": "CaDyCuTe3", "space_group": "P2_1/m", "property": "effective masses", "method": {"name": "r²SCAN+rVV10 without spin–orbit coupling or phonons, as the bare bands' conductivity masses, averaged over each edge's carriers at 300 K", "program": "Our DFT code and BoltzTraP2 26.3.1", "known_error": "We have no test with 4f electrons in the core, and in our tests against HSE06 with spin–orbit coupling, r²SCAN's mean masses were 8% off for the electrons of 12 semiconductors and 13% off for the holes of nine, which were mostly too light."}, "notes": ["A carrier's mass is the harmonic mean over directions.", "The distance to the next band is the least at one k-point, among the states within 0.1 eV of the edge.", "Spin–orbit coupling on its heavy atoms can change the masses markedly.", "Real 4f levels, which are left out, can lie within the gap, and then take the place of a band edge.", "Coordinates of k are in the reciprocal axes of the conventional cell.", "The remaining notes are on the crystal's structure and ground state.", "Dy is calculated as trivalent, with its 4f electrons held in the core, so their moment and levels are left out. Its PAW file is pslibrary's, regenerated with an added f projector that was set by agreement with VASP.", "r²SCAN+rVV10 puts Cu's and Ag's filled d levels too high, so such a compound's gap is typically 0.6 to 1.1 eV too narrow, and can close.", "With spin–orbit coupling a gap in r²SCAN+rVV10 is usually too narrow, so it needn't be nearer the real one than the gap without.", "The ground state's values with spin–orbit coupling are our DFT code's without it, plus the changes that VASP finds in r²SCAN, since our DFT code can't add it with our PAW files that hold 4f electrons in the core."], "caution": "The crystal's structure or ground state is in some doubt; see the notes after the results.", "structure": {"cell": {"a": 8.516, "b": 4.216, "c": 9.888, "beta": 102.63}, "sites": [["Ca", "2e", 0.1963, 0.25, 0.2735], ["Dy", "2e", 0.6778, 0.25, 0.1678], ["Cu", "2e", 0.0735, 0.25, 0.5792], ["Te", "2e", 0.0751, 0.25, 0.8495], ["Te", "2e", 0.5837, 0.25, 0.844], ["Te", "2e", 0.756, 0.25, 0.4791]], "relaxed_in": "r²SCAN+rVV10", "starting_structure": "a calculated one from the Alexandria database"}, "values": {"electron_mass_mₑ": 0.38, "electron_masses_by_direction_mₑ": {"along b": 0.24, "along a": 0.27, "normal to the ab plane": 18}, "electron_density_of_states_mass_mₑ": 0.75, "effective_density_of_conduction_states_at_300_K_per_cm3": 1.6e+19, "conduction_bottom_at": "zone-boundary point k = (0, 0, 0.5)", "distance_to_the_next_conduction_band_eV": 0.38, "hole_mass_mₑ": 0.59, "hole_masses_by_direction_mₑ": {"along b": 0.22, "at 21° from [101]": 2.1, "at 12° from [10−1]": 6.6}, "hole_density_of_states_mass_mₑ": 1.2, "effective_density_of_valence_states_at_300_K_per_cm3": 3.3e+19, "valence_top_at": "Γ", "distance_to_the_next_valence_band_eV": 0.16}, "ground_state": {"method": "r²SCAN+rVV10", "program": "our DFT code", "energy_above_hull_meV_per_atom": 17, "magnetic_order_without_4f_moments": "none"}, "notes_on_the_results": {"notes": ["The remaining notes are on the crystal's structure and ground state.", "The ground state's band edges weren't searched for again with spin–orbit coupling, so its gap with that may be too wide."]}, "run_times": {"this_property": ["Our DFT code, r²SCAN+rVV10 single point with band energies, 6 runs (12 atoms, 72 k-points): from 12 s (bands at 255 k-points) to 43 s (bands at 136 k-points) on 16 vCPUs, summing to 2.2 min.", "BoltzTraP2, band interpolation and Boltzmann transport (12 atoms, 4 bands, 669 irreducible k-points): 27 s on 4 vCPUs (AMD EPYC).", "Together these used 38 vCPU-minutes."]}}